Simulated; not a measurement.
{"formula": "C12H8MnN4S2", "space_group": "C2/c", "property": "surface energy and band edges", "of": {"face": "(0 0 1)", "termination": "S, with C at 1.17 Å and H at 1.36 Å beneath it as cut"}, "method": {"name": "r²SCAN+rVV10 on a slab, with HSE06 for the band edges that are marked so", "program": "dft", "known_error": "Magnets with a gap are untested, and on ten faces of other crystals ionisation energies were on average 0.8 eV too low in r²SCAN and 0.4 eV off in HSE06, and up to 1.7 and 1.1 too low."}, "notes": ["The slab was started in the crystal's magnetic order, and no other was tried at the face.", "The band edges are the crystal's own, and leave out the face's states in the gap.", "Layers, chains or molecules can stay where the learned potential left them, with forces under the limit, so the outer atoms' moves are unsure.", "The moments are sizes, for each element's outermost atoms, however deep those lie. Each is within a sphere whose radius is about 0.4 of its atom's shortest bond, so a change in that bond at the face changes the value by that alone.", "The cut isn't flat, but goes round some atoms.", "The cut breaks 3.3 Mn–S (2.79 Å) bonds per nm², for the two new faces together.", "The slab's atoms weren't shaken in DFT, so any distortion that orders the orbitals at the face may have been missed. In our tests with a U on six faces whose ions have a choice of orbitals, shaking lowered two surface energies, by 12 and 23%.", "The slab is bare and stoichiometric. A learned potential (PET-OMat) chose its cut and starting positions, from which r²SCAN+rVV10 relaxed it, with its middle held. A reconstruction may have been missed.", "The remaining notes are on the crystal's structure and ground state.", "Without a U, the gap in r²SCAN+rVV10 of a compound with moments on an open d shell can be several times too narrow.", "r²SCAN+rVV10 can choose the wrong magnetic order, or give one to a crystal that really has none."], "values": {"surface_energy_J_per_m2": 0.19, "ionisation_energy_eV": 5.74, "electron_affinity_eV": 4.2, "ionisation_energy_hse06_eV": 6.97, "electron_affinity_hse06_eV": 3.91, "gap_at_face_eV": 1.33, "filled_surface_states_above_valence_top_eV": 0.2, "tensile_surface_stress_averaged_over_directions_N_per_m": 0.0, "outer_atoms_move_out_from_slab_middle_A": {"S": -0.36}, "moment_within_spheres_of_topmost_atoms_μB": {"Mn": 3.89}, "their_moment_within_spheres_in_the_crystal_μB": {"Mn": 4.02}}, "structure": {"cell": {"a": 7.519, "b": 15.917, "c": 10.505, "beta": 91.04}, "sites": [["Mn", "4e", 0, 0.0904, 0.25], ["C", "8f", 0.0844, 0.2316, 0.889], ["C", "8f", 0.0877, 0.2792, 0.2198], ["C", "8f", 0.1592, 0.1531, 0.8697], ["C", "8f", 0.1749, 0.3527, 0.1849], ["C", "8f", 0.1801, 0.3019, 0.8536], ["C", "8f", 0.2001, 0.0302, 0.551], ["N", "8f", 0.1492, 0.0143, 0.1321], ["N", "8f", 0.1602, 0.2031, 0.1995], ["H", "8f", 0.0454, 0.2384, 0.569], ["H", "8f", 0.0895, 0.0966, 0.8963], ["H", "8f", 0.1155, 0.4138, 0.1993], ["H", "8f", 0.1289, 0.3648, 0.868], ["S", "8f", 0.2345, 0.4072, 0.5607]], "relaxed_in": "r²SCAN+rVV10", "starting_structure": "a measured one from the Crystallography Open Database", "slab": {"atoms": 162, "thickness_A": 31.5, "surface_cell": {"a": 7.52, "b": 8.8, "gamma": 64.7}}}, "ground_state": {"method": "r²SCAN+rVV10", "program": "dft", "energy_above_hull_meV_per_atom": 216, "magnetic_order": "antiferromagnetic"}, "run_times": {"this_property": ["The learned potential PET-OMat, first guess at the structure, which DFT may not use (54 atoms): 27 s on 4 vCPUs (AMD EPYC).", "The learned potential PET-OMat, screening and relaxations of candidate slabs, 6 runs: from 9 s (at most 96 atoms) to 31 min (at most 200 atoms, 12 faces) on 16 vCPUs (AMD EPYC), summing to 46 min.", "r²SCAN+rVV10 relaxation in a fixed cell, 6 runs (spin-polarised, cell with vacuum): from 3.7 min (162 atoms, 9 k-points, 7 steps) to 9.2 min (162 atoms, 4 k-points, 9 steps) on 16 vCPUs (Intel Xeon), summing to 33 min.", "r²SCAN+rVV10 single point, 12 runs (spin-polarised): from 27 s (54 atoms, 24 k-points) to 3.5 min (108 atoms, 6 k-points, cell with vacuum) on 16 vCPUs (Intel Xeon), summing to 21 min.", "r²SCAN+rVV10 single point with band energies, 4 runs (spin-polarised): from 19 s (54 atoms, 12 k-points, bands at 1 k-point) to 5.3 min (162 atoms, 9 k-points, bands at 20 k-points, cell with vacuum) on 16 vCPUs (Intel Xeon), summing to 15 min.", "HSE06 single point with band energies (54 atoms, 12 k-points, bands at 3 k-points, spin-polarised): 2.6 min on 16 vCPUs (Intel Xeon).", "HSE06 single point, 3 runs (108 atoms, spin-polarised, cell with vacuum): from 5.5 min (4 k-points) to 8.6 min (6 k-points) on 16 vCPUs (Intel Xeon), summing to 21 min.", "Together these used 37 vCPU-hours.", "These runs were for 3 cuts of its faces together."]}}